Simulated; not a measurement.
{"material": "amorphous Ta₅₃Nb₄₇ oxide", "family": "optical oxide films and glasses", "design": {"base": "Ta", "second": "Nb", "second_percent": 47, "third": null, "third_percent": 0, "fourth": null, "fourth_percent": 0}, "nominal_atomic_percent": {"Nb": 13.43, "O": 71.43, "Ta": 15.14}, "method": "The learned potential PET-MAD-S 1.6 cooled 6 melts of about 98 atoms (starting temperature 3800 to 4400 K) at 83 to 98 K/ps, with its pressure corrected to DFT's, to 45% of their starting temperature, and then to 300 K in a few ps. r²SCAN+rVV10 then relaxed each glass's atoms and volume at 0 K. Springs kept the hot anions from pairing. So fast a quench leaves more disorder than a real glass has, and the composition may really crystallise or unmix. VASP then calculated the cells in r²SCAN+rVV10 at one k-point, without spin. A cell counts as relaxed if no force is over 0.15 eV/Å. A learned potential proposes how the ions follow a strain or a field, and directions in which it slides are pinned. That can leave one cell's modulus a fifth too high. The moduli are Voigt's averages, an upper bound. Neighbours are counted within 1.32 times the cation's usual distance to its three nearest anions, and their means are over the cations. The mean bond length averages each kind of bond's median. The formation energy is from the elements' crystals and molecules, whose runs had their own cutoff and k-meshes, with no correction. The electrons' responses are plain r²SCAN's. The spectrum is of independent electrons on a finer mesh, with the empty bands raised by HSE06's shift. Tauc's line is fitted where α is 30,000 to 200,000 per cm, and no gap is given where it ends well below the cells' lowest transitions. The index is at 633 nm, from ε∞ in a finite field, with that spectrum's dispersion.", "check_against_measurements": {"summary": "Against measurements on dense films and bulk glasses of oxides and oxynitrides, this method's mean error, and its root-mean-square error in a change, were: density 1% low and 5% (45 cases); Young's modulus 18% low and 21% (29 cases); index 1% high and 3% (34 cases); dielectric constant κ 3% low and 37% (76 cases); Tauc gap 13% low and 23% (31 cases, and 1 with no value). Over amorphous materials of all sorts, they were 1% high and 2% for 50 bond lengths, and 1% high and 13% for 53 coordination numbers. No formation energy or thermal conductivity was compared.", "properties": {"density": {"bar": "met", "least_change_taken_as_resolved": "12%"}, "Young's modulus": {"bar": "missed, with an error in a change of 21% (23% among films), against a bar of 11% and 64% for predicting no change", "least_change_taken_as_resolved": "26%"}, "refractive index": {"bar": "missed, with an error in a change of 4.1% among films, against a bar of 3.5% and 19% for predicting no change", "least_change_taken_as_resolved": "7%"}, "dielectric constant κ": {"bar": "missed, with an error in a change of 37% (45% among films), against a bar of 15% and 90% for predicting no change", "least_change_taken_as_resolved": "57%"}, "Tauc gap": {"bar": "missed, with an error in a change of 23%, against a bar of 9% and 39% for predicting no change", "least_change_taken_as_resolved": "26%"}, "mean bond length": {"bar": "missed, with an error in a change of 2.7% among films, against a bar of 2% and 22% for predicting no change", "least_change_taken_as_resolved": "4%"}, "mean coordination number": {"bar": "missed, with an error in a change of 13% (15% among films), against a bar of 10% and 69% for predicting no change", "least_change_taken_as_resolved": "17%"}}}, "density_g_per_cm3": {"mean": 5.555, "standard_error": 0.101, "cells": 6}, "youngs_modulus_gpa": {"mean": 68.892, "standard_error": 3.715, "cells": 6}, "refractive_index": {"mean": 2.079, "standard_error": 0.027, "cells": 4}, "static_dielectric_constant": {"mean": 19.479, "standard_error": 1.334, "cells": 4}, "tauc_gap_ev": {"mean": 4.34, "standard_error": 0.06, "cells": 4}, "mean_coordination": {"mean": 5.542, "standard_error": 0.046, "cells": 6}, "mean_bond_length_angstrom": {"mean": 1.952, "standard_error": 0.004, "cells": 6}, "formation_energy_ev_per_atom": {"mean": -2.92, "standard_error": 0.006, "cells": 6}, "reuss_lower_bound_on_youngs_modulus_gpa": 58.599, "neighbours": {"Nb": {"O": {"number": 5.481, "median_distance_angstrom": 1.946}}, "O": {"Nb": {"number": 1.031, "median_distance_angstrom": 1.946}, "Ta": {"number": 1.186, "median_distance_angstrom": 1.957}}, "Ta": {"O": {"number": 5.596, "median_distance_angstrom": 1.957}}}, "spectrum": {"note": "Near and below the gap it includes the defect states that so fast a quench leaves.", "photon_energy_ev": [3.3, 3.8, 4.3, 4.8, 5.3, 5.8, 6.3, 6.8, 7.3], "epsilon_2": [0.0, 0.0, 0.032, 0.722, 2.711, 4.644, 5.366, 5.359, 4.953]}, "notes_on_the_results": {"remarks": ["HSE06's highest filled and lowest empty levels at Γ, which may be a defect's, lie 4.17, 4.44, 4.25, 4.31 eV apart in the cells. It puts the six levels on each side of the gap 1.06 eV further apart, on average, than r²SCAN does.", "Tauc's line is fitted to the cells' mean r²SCAN spectrum of independent electrons, raised by that much, where α is 30,000 to 200,000 cm⁻¹. α first reaches 10,000 cm⁻¹ at 4.50 eV and 100,000 cm⁻¹ at 4.95 eV.", "The cells' own indices are 2.154, 2.061, 2.032, 2.067, and those cells' mean density is 5.624 g/cm³."]}, "run_times": ["melt and quench on the learned potential PET-MAD-S 1.6, 6 runs (98 atoms): 6,275 to 8,030 s each on 4 vCPUs (AMD EPYC).", "r²SCAN+rVV10 relaxation in VASP, 6 runs (98 atoms): 383 to 1,455 s each on 16 vCPUs (AMD EPYC, Intel Xeon).", "r²SCAN response to a field in VASP, 4 runs (98 atoms): 1,919 to 2,686 s each on 16 vCPUs (AMD EPYC, Intel Xeon).", "r²SCAN+rVV10 force constants in VASP, 4 runs (98 atoms): 536 to 1,220 s each on 16 vCPUs (AMD EPYC, Intel Xeon).", "r²SCAN+rVV10 elastic constants in VASP, 6 runs (98 atoms): 798 to 1,574 s each on 16 vCPUs (AMD EPYC, Intel Xeon).", "HSE06 levels in VASP, 4 runs (98 atoms): 212 to 529 s each on 16 vCPUs (AMD EPYC, Intel Xeon).", "r²SCAN optical spectrum in VASP, 4 runs (98 atoms): 709 to 977 s each on 16 vCPUs (AMD EPYC).", "r²SCAN response to a field in VASP (again, by damped steps, as the Born charges had missed their sum rule) (98 atoms): 2,412 s on 16 vCPUs (Intel Xeon)."]}